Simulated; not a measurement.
{"formula": "Lu2GeO5", "space_group": "Pnma", "property": "orbital make-up of the electronic states", "method": {"name": "r²SCAN, with Löwdin's projections of the states", "program": "our DFT code", "known_error": "In our tests on 61 crystals, our DFT code and VASP agreed within 0.05 eV on a centre and 1 point on a share nine times in ten, but another choice of orbitals often changes a share by 10 to 60% of itself, and typically moves a centre by 0.1 eV, or by 0.3 for an early metal's d and 0.7 for a metal's p."}, "notes": ["Our DFT code projects the states on free atoms' orbitals, made orthogonal by Löwdin's method, and our own script averages over energy, so counts and shares are approximate.", "A shell's centre is the mean energy of the middle 80% of its filled states, over all its element's atoms, and its marks are the means around their 10% and 90% points. Its count includes its share of the bonds, so a formally empty shell has one too.", "What a shell has below the lowest energy that is counted, as in the 2s bands of N, O and F, is left out, so its count can be short.", "Energies are from the valence-band top, and states are counted down to −12 eV, or −17 for Ge 4s. A shell may have gaps between its marks, so its centre is a mean and needn't be a level. Weight in a distant band can pull a mark far out, and the centre too.", "The shares of the highest filled and the lowest empty state are means over any states that are degenerate with them. Those within 0.3 eV can differ, since a flatter band nearby can outweigh that state.", "The d shell of Lu is wide enough to take in part of the neighbours' states, so its weight in the filled states can be too high.", "r²SCAN puts Lu's filled 4f levels too high, so their centre is too shallow, and their share of the highest filled states can be too high.", "These states are calculated without spin–orbit coupling, which would split Lu 4f.", "The remaining notes are on the crystal's structure and ground state.", "The gap in r²SCAN is typically 20 to 30% too narrow, by our tests."], "caution": "Some of these results are doubtful; see the notes after them.", "values": {"filled_shells": {"Lu 5d": {"electrons_per_atom": 1.1, "centre_eV": -2.76, "lower_mark_eV": -4.9, "upper_mark_eV": -1.0}, "Lu 4f": {"electrons_per_atom": 14.0, "centre_eV": -1.76, "lower_mark_eV": -2.2, "upper_mark_eV": -1.2}, "Ge 4s": {"electrons_per_atom": 0.6, "centre_eV": -7.28, "lower_mark_eV": -8.3, "upper_mark_eV": -4.3}, "Ge 4p": {"electrons_per_atom": 1.0, "centre_eV": -4.4, "lower_mark_eV": -6.0, "upper_mark_eV": -2.3}, "O 2p": {"electrons_per_atom": 5.0, "centre_eV": -2.35, "lower_mark_eV": -5.0, "upper_mark_eV": -0.5}}, "shares_within_0.3_eV_of_the_valence_band_top_percent": {"O 2p": 81, "Lu 4f": 14, "Lu 5d": 3, "the rest": 1}, "shares_within_0.3_eV_of_the_conduction_band_bottom_percent": {"Ge 4s": 22, "O 2p": 13, "Lu 5d": 3, "Ge 4p": 1, "the rest": 59}, "shares_of_the_highest_filled_state_percent": {"O 2p": 83, "Lu 4f": 11, "Lu 5d": 5, "the rest": 1}, "shares_of_the_lowest_empty_state_percent": {"Ge 4s": 21, "O 2p": 10, "Lu 5d": 3, "Ge 4p": 1, "the rest": 65}}, "structure": {"cell": {"a": 10.075, "b": 3.62, "c": 10.929}, "sites": [["Lu", "4c", 0.1124, 0.25, 0.2208], ["Lu", "4c", 0.136, 0.25, 0.5545], ["Ge", "4c", 0.173, 0.25, 0.8793], ["O", "4c", 0.004, 0.25, 0.8471], ["O", "4c", 0.2242, 0.25, 0.038], ["O", "4c", 0.2544, 0.25, 0.7298], ["O", "4c", 0.2691, 0.25, 0.3815], ["O", "4c", 0.493, 0.25, 0.1061]], "relaxed_in": "r²SCAN", "starting_structure": "a calculated one from the Materials Project"}, "ground_state": {"method": "r²SCAN", "program": "our DFT code", "energy_above_hull_meV_per_atom": 18, "magnetic_order": "none"}, "notes_on_the_results": {"notes": ["The rest of the states lies in shells that aren't named, such as most elements' outer s, or in no orbital, as between the atoms. At the conduction-band bottom it is so large that the named shells are a poor description. Most metals' empty p shells aren't projected on, so their neighbours' counts and shares take in part of that weight.", "The remaining notes are on the crystal's structure and ground state.", "Another structure of this formula, one from the Materials Project in space group P2_1/c, lies 5 meV per atom below the crystal."]}, "run_times": {"this_property": ["Our DFT code, r²SCAN single point with density of states (32 atoms, 63 k-points, 450-point k-mesh for the density of states): 78 s on 16 vCPUs (AMD EPYC)."]}}